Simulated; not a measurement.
{"formula": "RbSmMo2O8", "space_group": "Pbcn", "property": "point defect", "of": {"defect": "Ba on Rb's site"}, "method": {"name": "r²SCAN supercell at one k-point, searched from several starting structures in PBEsol, relaxed in VASP, given its energies by single points in our DFT code, corrected for its size, and set against HSE06's band edges", "program": "VASP 6.6.1 for the supercells' structures, with our DFT code for their energies, our DFT code for the band edges and the permittivity, and pydefect 0.10.1 for the correction", "known_error": "Twenty donors' levels were 0.15 eV from measured ones on average, but the seven deeper than 0.1 eV were 0.4 off and the worst 1.4; formation energies were 0.5 eV off for Schottky and Frenkel pairs, nearly all in halides, and a like calculation of neutral oxygen vacancies was 0.8 eV off. All those tests but the oxygen vacancies' had VASP's energies for the supercells, and not our DFT code's. The cells weren't relaxed again in our DFT code, which would usually change the energies only slightly. A capture's relaxation and emission peak are more sensitive to that."}, "notes": ["Charges from +1 to −1 were calculated, in a supercell of 96 atoms whose images lie 9.6 Å apart. There, at one mean-value k-point, away from Γ, VASP relaxed ten defect structures with PBEsol, and then, with r²SCAN, the best at each charge that the defect held. A relaxation stops, often at its first step in the second functional, once it is predicted to gain under 4 meV more in the first or 8 meV in the second, and that gain is counted. One that runs out of steps may have up to 50 meV left. The size correction (after Kumagai and Oba) uses a static permittivity taken as 6.3 to 10.8 by axis. In our DFT code's perturbation theory with r²SCAN a polar vibration is too near zero in frequency to fix the permittivity, and that vibration is taken as real and very soft.", "Aligned by the mean electrostatic potential, HSE06's valence-band top lies 0.71 eV below r²SCAN's, and its conduction-band bottom 0.36 eV above r²SCAN's, whose gap is 4.03 eV with the supercell's settings. The 4f electrons of Sm are held in the core, so any band edge, level or trapping that they would bring is left out. Unless it is said below, a deep level stays put while those edges move, so its depth changes by that edge's shift.", "Only the nearest neighbours are listed, so longer bonds may be left out. In such a compound of Mo, HSE06's gap may be too wide as well as too narrow, and the levels' depths err with it. The edges' error also passes into the formation energies of charged states, and of those with a shallow or localised carrier.", "The remaining notes are on the crystal's structure and ground state.", "Sm is calculated as trivalent, with its 4f electrons held in the core, so their moment and levels are left out. Its PAW file is pslibrary's, regenerated with an added f projector that was set by agreement with VASP.", "Sm's empty 4f level may really lie below the conduction band, and narrow the gap.", "The gap in r²SCAN is usually too narrow, unless a real 4f level lies inside it."], "caution": "Some of these results are doubtful; see the notes after them.", "values": {"host_band_gap_eV": 5.11, "stable_charges": [1, 0], "further_charges_may_be_stable": true, "transition_levels": [{"charges": "+1/0", "above_valence_band_eV": 3.92, "below_conduction_band_eV": 1.19, "kind": "electron localised at the defect"}], "formation_energy_with_fermi_level_at_valence_band_top_eV": {"+1": -3.48, "0": 0.43}, "formation_energy_with_fermi_level_in_mid_gap_eV": -0.93, "growth_for_these_energies": {"favours_the_defect": "most", "chemical_potentials_from_elements_at_0_K_eV": {"Ba": -5.04, "Rb": -2.61}, "in_equilibrium_with": ["solid MoO₂ from the Materials Project", "solid BaMoO₄ from the Materials Project", "solid Sm₂MoO₆ from the Materials Project"]}, "unpaired_electrons": {"+1": 0, "0": 1}, "capture_of_a_carrier": {"charge_before": 0, "captures": "hole", "zero_phonon_line_eV": 3.92, "relaxation_energy_eV": 1.27, "mean_phonon_energy_meV": 69, "huang_rhys_factor": null, "classical_barrier_to_nonradiative_capture_eV": 1.38, "emission_peak_if_radiative_eV": 2.65, "emission_width_at_300_K_eV": 0.75}}, "structure": {"cell": {"a": 5.142, "b": 19.161, "c": 8.147}, "sites": [["Rb", "4c", 0, 0.2282, 0.25], ["Sm", "4c", 0, 0.9945, 0.25], ["Mo", "8d", 0.0208, 0.4011, 0.5134], ["O", "8d", 0.1017, 0.3174, 0.9783], ["O", "8d", 0.2253, 0.4037, 0.3393], ["O", "8d", 0.2473, 0.4641, 0.0019], ["O", "8d", 0.2369, 0.41, 0.6834]], "relaxed_in": "r²SCAN", "starting_structure": "a measured one from the Crystallography Open Database"}, "ground_state": {"method": "r²SCAN", "program": "our DFT code", "energy_above_hull_meV_per_atom": 0, "magnetic_order_without_4f_moments": "none"}, "notes_on_the_results": {"notes": ["The formation energies and levels are from single points in our DFT code with r²SCAN, at the same k-point, on the structures that VASP relaxed: the perfect cell's and the defect's at charges of +1, 0 and −1, and also as the trapped electron distorts it. The elements' energies are our DFT code's too, as the chemical potentials are. The structures, the spins, the orbitals that decide which states count and the relaxation that follows a capture are VASP's. So are r²SCAN's own gap and band edges above, and the energy by which the perfect crystal traps a carrier, which therefore compares only roughly with the energies here. Our DFT code holds the 4f electrons of Sm in the core too, with an f projector that was set by agreement with VASP.", "At the level (+1/0) the electron is localised on a single Mo (one with 5 O neighbours). Its energy is taken from the orbital that it fills, in the distorted cell with that orbital empty, since r²SCAN would spread it out, and moves with the conduction-band bottom from r²SCAN to HSE06. It isn't known whether the defect can turn negative, since no starting structure put a second electron into the first one's distortion.", "At a charge of +1, it has 6 O at 2.71 to 2.85 Å, where Rb had 6 O at 2.85 to 3.02 Å. At a charge of 0 the defect has the localised electron. 68% of its orbital is on one Mo, with 10% on one O nearby. The Mo's 5 bonds to O, of 1.72 to 2.75 Å, change by between −0.18 and +0.08 Å.", "At a charge of 0 the defect can capture a hole from the valence-band top, which frees 3.92 eV. The atoms then move, by 5.0 amu^½ Å in mass-weighted distance, and give 1.27 eV to phonons, so the emission peaks at 2.65 eV. Of that relaxation, 0.29 eV is the correction for the cell's size, mostly for the ions' polarisation beyond it. The motion and its forces are only those within the cell. By the forces that set off that motion, the phonons' mean energy is 69 meV, and so the Huang–Rhys factor is 19. That makes the band 0.70 eV wide at half its height in the cold, and 0.75 eV at 300 K. The two states' parabolas cross 1.4 eV up, which is the classical barrier to capture without light. Any error in HSE06's gap passes into these energies. Stiff modes rule the phonons' mean energy, and far softer ones the atoms' motion, so that Huang–Rhys factor can't be trusted. The hole is taken from its band's edge, though by this method it first traps itself in this crystal, by 0.86 eV, which would lower the zero-phonon line by as much. In our tests in GaN, this method's emission peaks were 0.15 to 0.9 eV too low.", "These further numbers aren't settled. A state at a charge of −1 isn't counted, since this method can't put a further, loosely held electron on the same footing as the trapped first one. If it is counted, then by r²SCAN's own states, at +1, 0 and −1, without the trapped one, (0/−1) lies 0.31 eV below the conduction-band bottom.", "By this method an electron also traps itself in the perfect crystal, by 0.74 eV, so no more than the rest of its depth binds it to the defect.", "O₂ is taken as no richer than at 1000 K and 1 bar, and all else is at 0 K. With the Fermi level less than 3.48 eV above the valence-band top its energy is below zero, so it would form until it had pushed the Fermi level back.", "The remaining notes are on the crystal's structure and ground state.", "Learned potentials relaxed some other structures of this formula and put them higher, and DFT didn't calculate them, so one may still be lower."]}, "run_times": {"this_property": ["Our DFT code, r²SCAN single point (48 atoms, 12 k-points): 25 s on 4 vCPUs (Intel Xeon).", "Our DFT code, HSE06 single point with band energies (48 atoms, 8 k-points, bands at 1 k-point): 2.6 min on 32 vCPUs (Intel Xeon).", "Our DFT code, r²SCAN single point with band energies (48 atoms, 24 k-points, bands at 4 k-points): 14 s on 16 vCPUs (AMD EPYC).", "Our DFT code, r²SCAN DFPT Γ-point phonons, permittivity and Born charges with their ground state (48 atoms, 12 k-points): 37 min on 16 vCPUs (Intel Xeon).", "pydefect, finite-size charge corrections, 19 runs: 2 to 5 s each on 4 vCPUs, summing to 59 s.", "Our DFT code, r²SCAN single point, 5 runs (96 atoms, 1 k-point): from 22 s (charged cell) to 40 s (spin-polarised) on 16 vCPUs (Intel Xeon), summing to 2.5 min.", "Our DFT code, r²SCAN single point with band energies (48 atoms, 24 k-points, bands at 12 k-points): 78 s on 16 vCPUs (Intel Xeon).", "Its runs, timed or not, include those on the perfect crystal, and any on an element, but not those behind its hull of competing phases."]}}